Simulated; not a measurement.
{"material": "ZrO2 with Ce on 6.25% of the cation sites, as a (001) film at -1% biaxial strain", "wanted": "its permittivity, stiffness and piezoelectric constants", "series": ["Fluorite oxides with 2 Ce on cation sites, in a cell of 32 formula units, as a (001) film at -1% strain: the host changes", "ZrO2 with 2 X on cation sites, in a cell of 32 formula units, as a (001) film at -1% strain: the element X changes", "ZrO2 with 2 Ce on cation sites, in a cell of 32 formula units, as a (001) film: the strain changes"], "method": "Plane-wave PAW DFT in our DFT code, at 0 K, in a neutral periodic cell of 32 formula units, Zr30Ce2O64, with a smooth cutoff centred at 570 eV (510 in HSE06). Structures were searched with the learned potential PET-MAD, and relaxed on the forces of r²SCAN+rVV10. The cations are in one fixed quasi-random arrangement. The search for the tetragonal phase leans against forms in which Hf and Zr lose their eighth bond, so such a form can lie lower. The film is a bulk cell with no surfaces, whose plane is held at this strain from the same composition's stress-free polar phase (positive is tensile). It can stretch and shear out of that plane. The other phases are clamped to that plane, each in the lowest of the orientations that fit it best. One that wasn't found may last in an orientation that fits less well. Values in r²SCAN, PBEsol and LDA are each relaxed again in that functional, on its own lattice. Gaps are between the last filled and the first empty level on four k-points that include Γ, after a search for lower electronic states, and HSE06's are on the r²SCAN+rVV10 structures. Optical permittivities and Born charges are by perturbation theory, on k-points that our DFT code refines. The ions' harmonic response, the stiffness and the Berry phases are by finite differences on the k-point (¼, ¼, ¼).", "definitions": "Permittivities are relative and at fixed strain, stiffnesses are at fixed field, and piezoelectric constants are the proper ones. All are those of one domain, with no part from moving walls, hopping defects or a change of phase. Axes 1, 2 and 3 are x, y and z, which lie along or near each cell's a, b and c. In the polar phase a is the long axis, and c points along the polarisation as counted from the fluorite structure. The tetragonal phase has a cell like the fluorite's, and its fourfold axis is that of its largest shift, which is usually a. d33f is along the normal of the film, with the plane across it clamped. A mean is a third of the trace. Stiffnesses are the slopes of the stress in the strained state, and C13 is that of σ3. The effective polar frequency is that at which one vibration with all the Born charges' strength would give the ions' part of the permittivity. The shifts are means along axis 3, for a field or a strain along it, and linearity is tested only there. Coordinations are Hoppe's effective ones.", "known_errors": ["Mean errors of r²SCAN+rVV10 against measurements at room temperature, with marks that were set beforehand: monoclinic and polar fluorites' static permittivity, 17% on 4 values (mark 25%); bulk yttria-stabilised zirconia's static permittivity, 21% on 4 values (mark 20%) and 44% on 1 change with doping, which misses; doped tetragonal and cubic films' static permittivity, 41% on 6 values (mark 25%), which misses; yttria-stabilised zirconia's optical permittivity, 9% on 1 value (mark 10%).", "For HfO2 and its alloys alone, the sizes were off by these amounts: static permittivity −31 to +145% (8 values).", "For ZrO2 and its alloys alone, the sizes were off by these amounts: static permittivity −11 to +27% (6 values); optical permittivity +9% (1 value).", "Laboratories differ by up to about half on these permittivities. Stiffnesses, piezoelectric constants, strained films and uncompensated vacancies weren't checked against measurements.", "Against denser k-meshes, in one or two doped cells, the semilocal permittivities, stiffnesses and e33 moved by 0.2% at most, and the shears' e by under 2%, but the one k-point splits tetragonal HfO2's two equal principal values by up to 6%.", "In 16 polar cells VASP, along our DFT code's patterns of shifts, differed on average by 2.9% in the ions' part of ε33, 3.7% in e33 and 0.6% in C33.", "In 3 doped hafnias, the standard deviation between two or three quasi-random arrangements was 0 to 2% in the monoclinic phase's mean static permittivity, 1 to 5% in the polar one's, 18 to 39% in the tetragonal one's and 7 to 43% in e33.", "In 5 doped zirconias, the standard deviation between two or three quasi-random arrangements was 0 to 1% in the monoclinic phase's mean static permittivity, 1 to 10% in the polar one's, 2 to 7% in the tetragonal one's and 3 to 32% in e33."], "phases": {"polar orthorhombic (Pca2₁)": {"mean_static_permittivity": {"r²SCAN+rVV10": 25.4, "r²SCAN": 26.2, "PBEsol": 26.8, "LDA": 25.3}, "static_permittivity_normal_to_the_film": {"r²SCAN+rVV10": 28.2, "r²SCAN": 29.0, "PBEsol": 29.2, "LDA": 27.6}, "static_permittivity_11_22_33": {"r²SCAN+rVV10": [21.6, 26.4, 28.2], "r²SCAN": [22.2, 27.4, 29.0], "PBEsol": [22.9, 28.4, 29.2], "LDA": [21.6, 26.6, 27.6]}, "mean_optical_permittivity": {"r²SCAN+rVV10": 5.19, "r²SCAN": 5.17, "PBEsol": 5.68, "LDA": 5.65}, "e33_C_per_m2": {"r²SCAN+rVV10": -1.45, "r²SCAN": -1.22, "PBEsol": -1.34, "LDA": -1.61}, "e31_C_per_m2": {"r²SCAN+rVV10": -1.18, "r²SCAN": -1.36, "PBEsol": -1.05, "LDA": -0.77}, "e32_C_per_m2": {"r²SCAN+rVV10": -1.91, "r²SCAN": -1.86, "PBEsol": -1.79, "LDA": -1.76}, "e15_C_per_m2": {"r²SCAN+rVV10": -0.11, "r²SCAN": -0.14, "PBEsol": -0.1, "LDA": -0.03}, "e24_C_per_m2": {"r²SCAN+rVV10": 0.79, "r²SCAN": 0.8, "PBEsol": 0.84, "LDA": 0.86}, "d33f_pm_per_V": {"r²SCAN+rVV10": -3.8, "r²SCAN": -3.15, "PBEsol": -3.61, "LDA": -4.2}, "C11_C22_C33_GPa": {"r²SCAN+rVV10": [401, 386, 385], "r²SCAN": [384, 387, 390], "PBEsol": [388, 376, 376], "LDA": [418, 394, 389]}, "C23_C13_C12_GPa": {"r²SCAN+rVV10": [138, 127, 172], "r²SCAN": [138, 120, 162], "PBEsol": [137, 128, 169], "LDA": [145, 144, 188]}, "C44_C55_C66_GPa": {"r²SCAN+rVV10": [87, 90, 129], "r²SCAN": [85, 85, 124], "PBEsol": [81, 84, 123], "LDA": [85, 92, 131]}, "gap_eV": {"r²SCAN+rVV10": 2.42, "r²SCAN": 2.37, "PBEsol": 2.13, "LDA": 2.19, "HSE06": 4.05}, "lattice_constants_A": {"r²SCAN+rVV10": [5.236, 5.037, 5.145], "r²SCAN": [5.252, 5.047, 5.158], "PBEsol": [5.221, 5.026, 5.134], "LDA": [5.177, 4.993, 5.097]}, "what_explains_them_in_r²SCAN+rVV10": {"angles_deg": [89.7, 90.0, 90.0], "volume_per_cation_site_A3": 33.92, "density_g_per_cm3": 6.182, "by_element": {"Ce": {"coordination": 6.7, "bond_A": 2.257, "bader_charge_e": 2.41, "mean_born_charge_e": 5.55, "shift_against_O_pm_per_MV_per_cm": 1.23, "shift_against_O_pm_per_percent_of_strain": -1.7}, "Zr": {"coordination": 6.8, "bond_A": 2.141, "bader_charge_e": 2.69, "mean_born_charge_e": 5.41, "shift_against_O_pm_per_MV_per_cm": 0.92, "shift_against_O_pm_per_percent_of_strain": -1.07}, "O": {"coordination": 3.4, "bond_A": 2.145, "bader_charge_e": -1.34, "mean_born_charge_e": -2.71}}, "mean_stress_in_the_plane_GPa": -4.6, "anions'_mean_polar_shift_A": 0.287, "effective_polar_frequency_per_cm": 306, "ions'_part_of_the_permittivity_33": {"linear": 23.1, "between fields of ±1 MV/cm": 23.1}, "with_the_ions_clamped": {"e33_C_per_m2": 0.68, "C33_GPa": 425}, "ions'_part_of_e33_C_per_m2": {"linear": -2.13, "between strains of ±0.5%": -2.13}}, "second_code": {"method": "VASP 6.6.1, in r²SCAN+rVV10 at 600 eV on a shifted 2×2×2 k-mesh, from its own forces, stresses and Berry phases at our DFT code's structure, with the ions free only along our DFT code's patterns of shifts", "ions'_part_of_the_permittivity_33": {"our DFT code": 23.12, "VASP": 23.07}, "e33_C_per_m2": {"our DFT code": -1.45, "VASP": -1.48}, "C33_GPa": {"our DFT code": 385, "VASP": 385}}}, "tetragonal (P4₂/nmc)": {"orientation": "It has its fourfold axis in the film's plane.", "mean_static_permittivity": {"r²SCAN+rVV10": 43.3, "r²SCAN": 49.0, "PBEsol": 46.5, "LDA": 38.6}, "static_permittivity_normal_to_the_film": {"r²SCAN+rVV10": 57.2, "r²SCAN": 66.7, "PBEsol": 61.1, "LDA": 47.8}, "static_permittivity's_principal_values": {"r²SCAN+rVV10": [19.3, 53.4, 57.2], "r²SCAN": [19.2, 60.9, 66.7], "PBEsol": [20.9, 57.5, 61.1], "LDA": [21.3, 46.7, 47.8]}, "mean_optical_permittivity": {"r²SCAN+rVV10": 5.23, "r²SCAN": 5.2, "PBEsol": 5.73, "LDA": 5.73}, "gap_eV": {"r²SCAN+rVV10": 2.8, "r²SCAN": 2.74, "PBEsol": 2.5, "LDA": 2.56, "HSE06": 4.32}, "lattice_constants_A": {"r²SCAN+rVV10": [5.236, 5.037, 5.121], "r²SCAN": [5.252, 5.047, 5.135], "PBEsol": [5.221, 5.026, 5.107], "LDA": [5.177, 4.993, 5.064]}, "share_of_Hf_and_Zr_with_eight_bonds_of_those_that_vacancies_allow": {"r²SCAN+rVV10": 1.0, "r²SCAN": 1.0, "PBEsol": 1.0, "LDA": 1.0}, "what_explains_them_in_r²SCAN+rVV10": {"volume_per_cation_site_A3": 33.76, "density_g_per_cm3": 6.211, "by_element": {"Ce": {"coordination": 7.5, "bond_A": 2.287, "bader_charge_e": 2.41, "mean_born_charge_e": 5.42, "shift_against_O_pm_per_MV_per_cm": 1.34}, "Zr": {"coordination": 6.7, "bond_A": 2.153, "bader_charge_e": 2.7, "mean_born_charge_e": 5.48, "shift_against_O_pm_per_MV_per_cm": 2.06}, "O": {"coordination": 3.3, "bond_A": 2.16, "bader_charge_e": -1.34, "mean_born_charge_e": -2.74}}, "mean_stress_in_the_plane_GPa": -2.6, "anions'_mean_tetragonal_shift_along_a_b_c_A": [0.25, 0.0, 0.04], "effective_polar_frequency_per_cm": 224, "ions'_part_of_the_permittivity_33": {"linear": 51.8, "between fields of ±1 MV/cm": 51.8}}}, "monoclinic (P2₁/c)": {"orientation": "It has its long axis (when stress-free) along the film's normal and its twofold axis in the film's plane.", "mean_static_permittivity": {"r²SCAN+rVV10": 20.1, "r²SCAN": 20.5, "PBEsol": 20.9, "LDA": 19.7}, "static_permittivity_normal_to_the_film": {"r²SCAN+rVV10": 17.1, "r²SCAN": 17.4, "PBEsol": 17.6, "LDA": 16.7}, "static_permittivity's_principal_values": {"r²SCAN+rVV10": [16.8, 21.2, 22.3], "r²SCAN": [17.1, 21.8, 22.5], "PBEsol": [17.4, 22.0, 23.2], "LDA": [16.5, 20.6, 22.1]}, "mean_optical_permittivity": {"r²SCAN+rVV10": 5.03, "r²SCAN": 4.99, "PBEsol": 5.47, "LDA": 5.46}, "gap_eV": {"r²SCAN+rVV10": 2.63, "r²SCAN": 2.58, "PBEsol": 2.34, "LDA": 2.41, "HSE06": 4.25}, "lattice_constants_A": {"r²SCAN+rVV10": [5.236, 5.037, 5.34], "r²SCAN": [5.252, 5.047, 5.38], "PBEsol": [5.221, 5.026, 5.353], "LDA": [5.177, 4.993, 5.3]}, "what_explains_them_in_r²SCAN+rVV10": {"angles_deg": [98.0, 90.0, 90.0], "volume_per_cation_site_A3": 34.86, "density_g_per_cm3": 6.015, "by_element": {"Ce": {"coordination": 6.6, "bond_A": 2.242, "bader_charge_e": 2.4, "mean_born_charge_e": 5.57, "shift_against_O_pm_per_MV_per_cm": 0.64}, "Zr": {"coordination": 6.7, "bond_A": 2.135, "bader_charge_e": 2.68, "mean_born_charge_e": 5.34, "shift_against_O_pm_per_MV_per_cm": 0.48}, "O": {"coordination": 3.4, "bond_A": 2.14, "bader_charge_e": -1.33, "mean_born_charge_e": -2.68}}, "mean_stress_in_the_plane_GPa": -5.1, "effective_polar_frequency_per_cm": 351, "ions'_part_of_the_permittivity_33": {"linear": 12.3, "between fields of ±1 MV/cm": 12.3}}}}, "changes": {"from": "ZrO2 with Ce on 6.25% of the cation sites, as a (001) film at 0% biaxial strain", "the polar phase's static permittivity normal to the film": {"r²SCAN+rVV10": -0.6, "r²SCAN": -0.7, "PBEsol": -0.5, "LDA": -0.2, "methods_agree_on_the_sign": "too close to tell"}, "the polar phase's e33, in C/m²": {"r²SCAN+rVV10": 0.32, "r²SCAN": 0.34, "PBEsol": 0.31, "LDA": 0.28, "methods_agree_on_the_sign": "yes"}, "the polar phase's d33 with its plane clamped, in pm/V": {"r²SCAN+rVV10": 1.04, "r²SCAN": 1.05, "PBEsol": 1.03, "LDA": 0.96, "methods_agree_on_the_sign": "yes"}, "the tetragonal phase's static permittivity normal to the film, with its fourfold axis in the film's plane": {"r²SCAN+rVV10": -10.1, "r²SCAN": -13.2, "PBEsol": -11.9, "LDA": -7.3, "methods_agree_on_the_sign": "yes"}, "the monoclinic phase's static permittivity normal to the film, with its long axis (when stress-free) along the film's normal and its twofold axis in the film's plane": {"r²SCAN+rVV10": -0.3, "r²SCAN": -0.3, "PBEsol": -0.4, "LDA": -0.2, "methods_agree_on_the_sign": "too close to tell"}}, "r²SCAN+rVV10_structure_of_the_polar_phase": {"cell_A": [[10.471, 0.0, 0.0], [0.0, 10.074, 0.0], [-0.003, 0.058, 10.29]], "fractional_positions": {"Ce": "0.9897 0.9990 0.9936; 0.7594 0.4972 0.7446", "Zr": "0.9849 0.9900 0.5005; 0.0172 0.7568 0.7479; 0.0166 0.7580 0.2490; 0.9850 0.4897 0.0022; 0.9871 0.4900 0.4963; 0.0166 0.2616 0.7488; 0.0155 0.2608 0.2539; 0.7617 0.9900 0.7464; 0.7664 0.9899 0.2519; 0.7340 0.7618 0.0049; 0.7338 0.7605 0.4978; 0.7657 0.4916 0.2497; 0.7325 0.2606 0.0007; 0.7338 0.2542 0.4966; 0.4836 0.9921 0.0021; 0.4831 0.9894 0.5003; 0.5138 0.7606 0.7535; 0.5151 0.7587 0.2501; 0.4849 0.4916 0.0016; 0.4845 0.4891 0.5004; 0.5135 0.2545 0.7504; 0.5155 0.2581 0.2502; 0.2651 0.9897 0.7505; 0.2657 0.9910 0.2514; 0.2364 0.7551 0.0005; 0.2343 0.7575 0.5001; 0.2667 0.4902 0.7501; 0.2668 0.4913 0.2524; 0.2359 0.2626 0.0029; 0.2350 0.2567 0.5004", "O": "0.8643 0.8533 0.8711; 0.8821 0.8514 0.6233; 0.8686 0.8538 0.3750; 0.8785 0.8509 0.1286; 0.9386 0.5905 0.8219; 0.8222 0.5904 0.5527; 0.9375 0.5858 0.3122; 0.8149 0.5877 0.0656; 0.8732 0.3468 0.8783; 0.8846 0.3512 0.6194; 0.8667 0.3546 0.3740; 0.8825 0.3559 0.1268; 0.9292 0.0884 0.7987; 0.8123 0.0829 0.5601; 0.9347 0.0888 0.3180; 0.8116 0.0933 0.0738; 0.6152 0.8992 0.8761; 0.6302 0.8905 0.6245; 0.6166 0.8935 0.3757; 0.6317 0.8970 0.1267; 0.6796 0.6694 0.8290; 0.5748 0.6499 0.5806; 0.6843 0.6611 0.3185; 0.5661 0.6603 0.0725; 0.6101 0.3878 0.8779; 0.6276 0.3838 0.6187; 0.6171 0.3941 0.3729; 0.6328 0.3953 0.1249; 0.6829 0.1593 0.8190; 0.5663 0.1534 0.5714; 0.6825 0.1592 0.3185; 0.5636 0.1613 0.0699; 0.3677 0.8544 0.8753; 0.3823 0.8530 0.6246; 0.3665 0.8540 0.3747; 0.3846 0.8553 0.1247; 0.4351 0.5886 0.8216; 0.3192 0.5892 0.5694; 0.4348 0.5900 0.3220; 0.3179 0.5890 0.0722; 0.3654 0.3540 0.8742; 0.3824 0.3530 0.6244; 0.3677 0.3540 0.3749; 0.3833 0.3556 0.1254; 0.4296 0.0890 0.8209; 0.3162 0.0887 0.5722; 0.4336 0.0891 0.3210; 0.3141 0.0899 0.0710; 0.1228 0.8858 0.8690; 0.1330 0.8939 0.6230; 0.1168 0.8936 0.3748; 0.1397 0.8879 0.1278; 0.1865 0.6570 0.8187; 0.0685 0.6575 0.5703; 0.1841 0.6582 0.3218; 0.0663 0.6609 0.0674; 0.1192 0.3944 0.8756; 0.1341 0.3929 0.6251; 0.1193 0.3936 0.3756; 0.1341 0.3997 0.1268; 0.1752 0.1515 0.8302; 0.0670 0.1595 0.5683; 0.1843 0.1592 0.3219; 0.0689 0.1717 0.0782"}}, "run_times": ["one phase's search with PET-MAD, and its r²SCAN+rVV10 relaxations in our DFT code, 6 runs (96 atoms): 202 to 366 s each on 4 vCPUs (AMD EPYC).", "one phase's r²SCAN+rVV10 relaxations in our DFT code as a clamped film, with starts and steps from PET-MAD, 3 runs (96 atoms): 296 to 1,484 s each on 8 vCPUs (Intel Xeon).", "r²SCAN+rVV10 relaxations and responses to fields and strains, for 3 phases, in our DFT code (96 atoms): 5,806 s on 16 vCPUs (AMD EPYC 9755).", "the phases relaxed again in r²SCAN, in our DFT code, with steps from PET-MAD (96 atoms): 392 s on 8 vCPUs (Intel Xeon).", "r²SCAN relaxations and responses to fields and strains, for 3 phases, in our DFT code (96 atoms): 2,367 s on 16 vCPUs (Intel Xeon).", "the phases relaxed again in PBEsol, in our DFT code, with steps from PET-MAD (96 atoms): 218 s on 8 vCPUs (Intel Xeon).", "PBEsol relaxations and responses to fields and strains, for 3 phases, in our DFT code (96 atoms): 1,283 s on 16 vCPUs (AMD EPYC).", "the phases relaxed again in LDA, in our DFT code, with steps from PET-MAD (96 atoms): 157 s on 8 vCPUs (AMD EPYC).", "LDA relaxations and responses to fields and strains, for 3 phases, in our DFT code (96 atoms): 1,057 s on 16 vCPUs (AMD EPYC).", "HSE06 single points in our DFT code, with a search for lower electronic states (96 atoms): 2,402 s on 16 vCPUs (Intel Xeon)."]}